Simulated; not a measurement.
{"formula": "BiB3O6", "space_group": "C2", "property": "a first look at the mean thermal expansion and, from orthorhombic up, each axis's", "method": {"name": "quasi-harmonic phonons in a learned potential, starting from the crystal as relaxed in r²SCAN", "program": "the learned potential PET-OMAD", "settings": {"potential": "PET-OMAD"}, "run_in": "PET-OMAD", "in_general": "The potential, not DFT, relaxes the crystal, whose phonons are calculated with it pulled and pushed. Grüneisen's relation gives the expansion, at the volume of 0 K. A potential's phonons can change erratically with strain. Which axis expands most is often wrong. The potential gives the forces and stresses. Our own scripts relax the crystal and take its compliance and force constants by finite differences, phonopy interpolates those, and the scripts sum over the modes."}, "caution": "Some of these results are doubtful; see the notes after them.", "structure": {"cell": {"a": 7.09, "b": 5.077, "c": 6.545, "beta": 105.25}, "sites": [["Bi", "2a", 0, 0, 0], ["B", "2b", 0, 0.7144, 0.5], ["B", "4c", 0.2485, 0.5585, 0.3052], ["O", "4c", 0.0927, 0.8894, 0.6829], ["O", "4c", 0.1477, 0.5486, 0.4519], ["O", "4c", 0.2084, 0.7034, 0.1227]], "relaxed_in": "r²SCAN", "starting_structure": "a measured one from the Crystallography Open Database"}, "values": {"mean_linear_thermal_expansion_at_300_K_by_a_learned_potential_in_10⁻⁶/K": null, "mean_linear_thermal_expansion_from_300_to_1000_K_by_a_learned_potential_in_10⁻⁶/K": null, "mean_Grüneisen_parameter_at_300_K_by_a_learned_potential": null, "thermal_pressure_coefficient_at_300_K_by_a_learned_potential_in_MPa/K": null, "Reuss_bulk_modulus_at_300_K_by_a_learned_potential_in_GPa": null, "heat_capacity_at_constant_pressure_at_300_K_by_a_learned_potential_in_J/(K·mol_of_atoms)": null, "thermal_expansion_along_a_at_300_K_by_a_learned_potential_in_10⁻⁶/K": null, "thermal_expansion_along_b_at_300_K_by_a_learned_potential_in_10⁻⁶/K": null, "thermal_expansion_along_c_at_300_K_by_a_learned_potential_in_10⁻⁶/K": null}, "notes_on_the_results": {"notes": ["Thermal expansion, quasi-harmonic to first order, in the learned potential PET-OMAD, which learned PBEsol. The potential itself relaxed the crystal, to 11.59 Å³ per atom, and every value here is for that structure, which DFT didn't relax. The expansion isn't settled, since some modes change so steeply with strain that the approximation fails by 300 K, as it does near a soft mode or in a very anharmonic crystal. Taken at face value it gives a mean linear coefficient of 12.0 × 10⁻⁶/K. The numbers that follow may be far off, and aren't counted as results. The phonons are on a dense mesh, with the crystal pulled and pushed a little. This tool gives the axes only where the symmetry is clearly orthorhombic or higher. It leaves out electrons, spins, defects, melting and other changes of phase, and any anharmonicity beyond the modes' shift with strain.", "At 300 K the mean linear coefficient is 12.0 × 10⁻⁶/K. The mean coefficient is 8.9 at 100 K, 11.1 at 200 K, 12.6 at 400 K, 13.1 at 500 K, 13.6 at 700 K, 14.0 at 1000 K and 14.2 at 1300 K, and averages 13.3 from 300 to 1000 K. The modes and the stiffness are kept as at 0 K, so a real crystal's coefficient usually rises further when hot.", "At 300 K the coefficient is the mean Grüneisen parameter, 0.68, times the heat capacity, 2.05 J/(K cm³), over three times the bulk modulus, 38.6 GPa by Reuss's bound, all at the volume that zero-point motion gives at 0 K. The first two multiply to the thermal pressure coefficient, by which the pressure rises at fixed volume: 1.39 MPa/K.", "The lowest third of the modes, at 153 cm⁻¹ on average and with 62% of their kinetic energy on O, have a Grüneisen parameter of 1.10, and add 10.6 × 10⁻⁶/K to the mean coefficient. For the middle third (519 cm⁻¹, 71% on O) those are 0.16 and 1.0, and for the highest (1083 cm⁻¹, 53% on B) 0.25 and 0.5.", "Modes with a negative Grüneisen parameter, which stiffen as the crystal swells, take 3.8 × 10⁻⁶/K from the mean coefficient, which is 24% of what the rest adds. They lie at 178 cm⁻¹ on average, with 51% of their kinetic energy on O.", "Zero-point motion changes the static crystal's volume by +0.93%, and warming to 300 K by a further +0.84%. The bulk modulus, 32.3 GPa in the static crystal, rises with that, where a crystal's usually falls. So the 44.5 GPa that it comes to when warm isn't counted as a result, and the coefficients, which are divided by it, are less sure. The heat capacity at 300 K is 14.5 J/(K·mol of atoms) at constant volume, and 14.6 at constant pressure."]}, "run_times": {"this_calculation": ["The learned potential PET-OMAD, relaxation (10 atoms): 13 s on 4 vCPUs (AMD EPYC).", "The learned potential PET-OMAD, relaxation, and quasi-harmonic phonons in supercells (10-atom unit cell): 95 s on 4 vCPUs (AMD EPYC).", "Together these used 7.2 vCPU-minutes."]}}